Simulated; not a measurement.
{"formula": "SrGe2", "space_group": "P-3m1", "property": "relaxed structure and ground state", "method": {"name": "optB86b-vdW", "program": "VASP 6.6.1", "in_general": "The crystal is relaxed with density functional theory in VASP, a plane-wave PAW code, using optB86b-vdW, a nonlocal van der Waals functional, with spin. DFT starts from a learned potential's guess (PET-MAD or PET-OMat) where that lies near the starting structure, and from the starting structure too where the guess goes far. A few collinear magnetic orders are tried wherever a moment survives, and the relaxation keeps the starting symmetry unless such an order lowers it. All this is at 0 K, for perfectly ordered crystals, without zero-point energy, spin–orbit coupling or a Hubbard U. VASP gives the energies, forces and stresses, and our own optimiser moves the atoms and the cell, with the stress corrected for the finite cutoff."}, "structure": {"cell": {"a": 4.136, "c": 5.104}, "sites": [["Sr", "1a", 0, 0, 0], ["Ge", "2d", "1/3", "2/3", 0.4017]], "relaxed_in": "optB86b-vdW", "starting_structure": "a measured one from the Crystallography Open Database", "before_relaxation": {"space_group": "P-3m1", "cell": {"a": 4.104, "c": 5.165}, "sites": [["Sr", "1a", 0, 0, 0], ["Ge", "2d", "1/3", "2/3", 0.406]]}}, "values": {"volume_Å3_per_atom": 25.21, "density_g_per_cm3": 5.11, "formation_energy_eV_per_atom": -0.565, "band_gap_eV": 0.0, "magnetic_order": "none"}, "measured": ["Measured at an unlisted temperature: a = 4.104 Å and c = 5.165 Å (Zeitschrift für Naturforschung B 34, 524, 1979; COD 7221212). That crystal was made under high pressure. The relaxed volume is 0.4% larger. In the measured cell, the relaxed fractional coordinates put every atom within 0.03 Å of its measured place."], "notes_on_the_results": {"notes": ["Relaxed SrGe₂: space group P-3m1, 3 atoms in the primitive cell, 25.21 Å³ per atom, 5.11 g/cm³", "Neighbours: Sr has 6 Ge at 3.15 Å [octahedron, angles 82 to 98°]. Ge has 3 Ge at 2.59 Å and 3 Sr at 3.15 Å.", "Formation energy: −0.565 eV per atom, from fcc Sr (space group Fm-3m) and Ge (space group Fd-3m).", "Magnetism: no moments survive from a start with parallel spins.", "Band gap (optB86b-vdW): none, as the valence and conduction bands overlap, by at least 0.32 eV. The density of states at the Fermi level, averaged over about 0.1 eV, is 0.12 per eV per atom."]}, "run_times": {"this_calculation": ["VASP, optB86b-vdW single point (3 atoms, 72 k-points, spin-polarised, light settings): 18 s on 16 vCPUs (AMD EPYC).", "The learned potential PET-OMat, finite-difference Hessian to precondition DFT's relaxation, 3 runs (3 atoms): 8 to 9 s each on 4 vCPUs, summing to 26 s.", "VASP, optB86b-vdW relaxation, 3 runs (3 atoms): from 56 s (144 k-points, 4 steps) to 4.3 min (1,764 k-points, 3 steps) on 16 vCPUs, summing to 6.4 min.", "VASP, optB86b-vdW single point with band energies (3 atoms, 800 k-points, bands at 848 k-points): 3.2 min on 16 vCPUs (AMD EPYC).", "Together these used 2.7 vCPU-hours."]}}